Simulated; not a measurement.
{"formula": "Sr3Pd2Ag2Ge4", "space_group": "Immm", "property": "relaxed structure and formation energy", "method": {"name": "r²SCAN", "program": "dft", "known_error": "On alloys and other crystals with few anions or none in our tests, it missed measured formation enthalpies by 0.05 eV per atom and volumes by 1.5% on average. Its competing phases and elements may have used any of our builds. Put on one zero, their energies agreed within 0.13 meV per atom in nine of ten, but about one magnetic run in fifty ended in another state."}, "notes": ["A learned potential took the relaxation's first steps, and DFT finished it. No distortion of lower symmetry was looked for, except any that an order of spins or orbitals brings, so the crystal may be unstable against one.", "The hull is built from a list of measured and predicted phases of these elements, in the same method. Most of those were relaxed by a learned potential and then loosely by DFT, which in a few left the potential's cell as it was.", "In our tests the cohesive energies of 22 transition metals missed by 0.4 eV per atom on average, and a compound carries its elements' errors in proportion.", "The states at the Fermi level are averaged over about 0.1 eV.", "A label such as Sr1 counts that element's sites, in the structure's order.", "The formation energy is relative to fcc Sr (ferromagnetic in r²SCAN, unlike the real metal; the moments lower that metal by about 8 meV per Sr atom), fcc Pd (ferromagnetic in r²SCAN, unlike the real metal; the moments lower that metal by about 10 meV per Pd atom), fcc Ag and diamond Ge.", "Our list of phases has no other structure of this formula, so none was compared."], "values": {"formation_energy_eV_per_atom": -0.601, "energy_above_hull_meV_per_atom": 28, "cohesive_energy_eV_per_atom": 3.77, "band_gap_eV": 0.0, "states_at_fermi_level_per_eV_per_atom": 0.48, "unenhanced_sommerfeld_coefficient_mJ_per_K2_per_mol_of_atoms": 1.13, "density_g_per_cm3": 6.44, "volume_Å3_per_atom": 23.01, "magnetic_order": "none", "dimensions_of_bonding": 3, "is_polar": false, "nearest_neighbours_Å": {"Ge–Ge": 2.45, "Pd–Ge": 2.51, "Ag–Ge": 2.59, "Sr–Ag": 3.36, "Sr–Pd": 3.36}, "neighbours": {"Sr1": "4 Ag at 3.36 Å and 8 Ge at 3.40 Å", "Sr2": "4 Pd (2 at 3.36 and 2 at 3.37 Å), 6 Ge (2 at 3.39 and 4 at 3.45 Å) and 4 Ag at 3.42 Å [1 more Ge at 3.67 Å]", "Pd": "4 Ge (2 at 2.51 and 2 at 2.54 Å), 4 Pd at 3.17 Å and 4 Sr (2 at 3.36 and 2 at 3.37 Å)", "Ag": "3 Ge (2 at 2.59 and 1 at 2.62 Å) and 6 Sr (2 at 3.36 and 4 at 3.42 Å)", "Ge1": "1 Ge at 2.45 Å, 2 Ag at 2.59 Å and 6 Sr (2 at 3.39 and 4 at 3.40 Å)", "Ge2": "4 Pd (2 at 2.51 and 2 at 2.54 Å), 1 Ag at 2.62 Å and 4 Sr at 3.45 Å [1 more Sr at 3.67 Å]"}, "lowest_mixture_of_other_formulas": [{"formula": "Sr2PdGe3", "space_group": "Fmmm", "share_of_atoms": 0.545, "formation_energy_eV_per_atom": -0.753, "structure_is_from": "Alexandria"}, {"formula": "Sr5Pd6Ge6", "space_group": "Im-3m", "share_of_atoms": 0.258, "formation_energy_eV_per_atom": -0.785, "structure_is_by_analogy": true}, {"formula": "Ag", "share_of_atoms": 0.106}, {"formula": "SrAg5", "space_group": "P6/mmm", "share_of_atoms": 0.091, "formation_energy_eV_per_atom": -0.181, "structure_is_from": "the Materials Project"}], "energy_above_that_mixture_meV_per_atom": 28}, "structure": {"cell": {"a": 4.467, "b": 4.508, "c": 25.143}, "sites": [["Sr", "2a", 0, 0, 0], ["Sr", "4j", 0.5, 0, 0.35], ["Pd", "4i", 0, 0, 0.2494], ["Ag", "4j", 0.5, 0, 0.0997], ["Ge", "4i", 0, 0, 0.4513], ["Ge", "4j", 0.5, 0, 0.2039]], "relaxed_in": "r²SCAN", "before_relaxation": {"source": "a calculated one from the Open Quantum Materials Database", "space_group": "Immm", "cell": {"a": 4.505, "b": 4.542, "c": 25.466}, "sites": [["Sr", "2a", 0, 0, 0], ["Sr", "4j", 0.5, 0, 0.3506], ["Pd", "4i", 0, 0, 0.2497], ["Ag", "4j", 0.5, 0, 0.0991], ["Ge", "4i", 0, 0, 0.4513], ["Ge", "4j", 0.5, 0, 0.2027]]}}, "notes_on_the_results": {"notes": ["No lower state came from starting with parallel or opposed spins."]}, "run_times": {"relaxation_and_ground_state": ["The learned potential PET-MAD, first guess at the structure, which DFT may not use (11 atoms): 12 s on 4 vCPUs (AMD EPYC).", "r²SCAN single point, 8 runs (11 atoms): from 7 s (128 k-points, light settings) to 27 s (128 k-points, spin-polarised, light settings) on 4 vCPUs (AMD EPYC), summing to 2.3 min.", "r²SCAN single point, 5 runs: from 13 s (11 atoms, 432 k-points) to 44 s (22 atoms, 120 k-points, spin-polarised, light settings) on 16 vCPUs, summing to 2.2 min.", "r²SCAN relaxation (11 atoms, 144 k-points, 4 steps): 12 s on 16 vCPUs (AMD EPYC).", "r²SCAN single point with band energies (11 atoms, 200 k-points, bands at 171 k-points): 17 s on 16 vCPUs (Intel Xeon).", "Together these used 53 vCPU-minutes."]}}